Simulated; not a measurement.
{"formula": "BaCa4Co2N4", "space_group": "P4/ncc", "property": "lattice thermal conductivity", "of": {"temperature_K": 300}, "method": {"name": "the phonons' Boltzmann equation with three-phonon, four-phonon and isotope scattering but none by spins, and wave-like tunnelling between branches, on forces from r²SCAN", "program": "The DFT code, phono3py 4.13 and FourPhonon 1.3, with our own scripts for the force constants", "known_error": "In our test of r²SCAN near 300 K on 44 crystals that are bonded in three dimensions, it lay typically 13% above single crystals' measured values and 50% above polycrystals', and one in ten was off by a factor of 2. None of those was a metal or a magnet, or held hydrogen."}, "notes": ["The conductivity is a mean over directions, for the perfect lattice as it is at 0 K, whether or not that survives to this temperature.", "The force constants were fitted to the forces in 16 randomly displaced supercells, with Born charges found by perturbation theory with PBEsol+U, on the crystal as relaxed in that, with a U of 3.32 eV on Co.", "The strongest bonds set the cubic forces' share, which says little of a loosely held atom.", "The carriers' medians are weighted by the heat that each mode carries, and that of the free path needn't be the product of the other two. These medians follow whichever modes still carry the heat, so more scattering can raise them.", "Branches are counted from the lowest at each wavevector.", "The phonons' mesh has 125 wavevectors, and a listed mode's share of the heat is that of all its equivalent wavevectors together. The modes nearest Γ also stand for the longer waves that the mesh misses, so their shares, and those of the lowest frequencies, depend on the mesh.", "Tunnelling between branches is in the conductivity, and is left out of the shares of the heat and of the medians.", "The heat capacity and the diffusivity too are the vibrations' alone.", "Wavevectors q are in the reciprocal axes of the conventional cell.", "The remaining notes are on the crystal's structure and ground state.", "r²SCAN can choose the wrong magnetic order, or give one to a crystal that really has none."], "caution": "The crystal's structure or ground state is in some doubt; see the notes after the results.", "values": {"conductivity_W_per_m_K": 4.0, "conductivity_by_axis_W_per_m_K": {"a": 3.3, "b": 3.3, "c": 5.4}, "isotopically_pure_conductivity_W_per_m_K": 4.1, "conductivity_in_100_nm_grains_W_per_m_K": 2.7, "conductivity_by_axis_within_one_100_nm_grain_W_per_m_K": {"a": 2.2, "b": 2.2, "c": 3.7}, "frequency_below_which_heat_is_carried_in_100_nm_grains_cm-1": {"50%": 70, "90%": 176}, "percent_of_heat_by_the_lowest_three_branches_in_100_nm_grains": 35, "lattice_thermal_diffusivity_mm2_per_s": 2.2, "isochoric_heat_capacity_MJ_per_m3_K": 1.85, "heat_carriers": {"median_free_path_nm": 34, "median_speed_km_per_s": 2.7, "median_lifetime_ps": 14, "percent_of_heat_capacity_that_carries_half_the_heat": 0.7}, "frequency_below_which_heat_is_carried_cm-1": {"50%": 50, "90%": 153}, "percent_of_heat_by_frequency_cm-1": {"0 to 25": 16, "25 to 50": 33, "50 to 75": 21, "75 to 100": 8, "100 to 125": 4, "125 to 150": 9, "150 to 175": 4, "175 to 200": 1, "200 to 225": 1, "over 225": 4}, "percent_of_heat_by_branch": {"1": 27, "2": 16, "3": 12, "4": 2, "5": 2, "6": 5, "7 to 132": 37}, "modes_that_carry_the_most_heat": [{"branch": 1, "at": "q = (1/5, 0, 0)", "equivalent_wavevectors": 4, "frequency_cm-1": 22, "speed_km_per_s": 2.7, "lifetime_ps": 110, "percent_of_heat": 7.3}, {"branch": 3, "at": "q = (1/5, 0, 1/5)", "equivalent_wavevectors": 8, "frequency_cm-1": 50, "speed_km_per_s": 4.3, "lifetime_ps": 18, "percent_of_heat": 4.8}, {"branch": 2, "at": "q = (0, 0, 1/5)", "equivalent_wavevectors": 2, "frequency_cm-1": 16, "speed_km_per_s": 2.8, "lifetime_ps": 200, "percent_of_heat": 4.2}, {"branch": 1, "at": "q = (0, 0, 1/5)", "equivalent_wavevectors": 2, "frequency_cm-1": 16, "speed_km_per_s": 2.8, "lifetime_ps": 200, "percent_of_heat": 4.2}, {"branch": 1, "at": "q = (1/5, 0, 1/5)", "equivalent_wavevectors": 8, "frequency_cm-1": 30, "speed_km_per_s": 3.0, "lifetime_ps": 30, "percent_of_heat": 3.9}, {"branch": 3, "at": "q = (1/5, 0, 0)", "equivalent_wavevectors": 4, "frequency_cm-1": 43, "speed_km_per_s": 5.0, "lifetime_ps": 14, "percent_of_heat": 3.4}, {"branch": 2, "at": "q = (1/5, 0, 0)", "equivalent_wavevectors": 4, "frequency_cm-1": 25, "speed_km_per_s": 3.1, "lifetime_ps": 36, "percent_of_heat": 3.2}, {"branch": 1, "at": "q = (1/5, 1/5, 0)", "equivalent_wavevectors": 4, "frequency_cm-1": 31, "speed_km_per_s": 2.6, "lifetime_ps": 58, "percent_of_heat": 2.9}], "heat_capacity_weighted_anharmonic_linewidth_percent_of_frequency": 1.5, "cubic_forces_at_classical_thermal_displacements_percent_of_harmonic": 20, "four_phonon_percent_of_heat_carrying_phonons_scattering": 5, "tunnelling_percent_of_conductivity": 10}, "structure": {"origin_choice": 2, "cell": {"a": 8.317, "c": 12.102}, "sites": [["Ba", "4c", 0.25, 0.25, 0.156], ["Ca", "16g", 0.0844, 0.6302, 0.0944], ["Co", "8f", 0.0931, 0.9069, 0.25], ["N", "16g", 0.069, 0.6257, 0.8951]], "relaxed_in": "r²SCAN", "starting_structure": "a measured one from the Crystallography Open Database"}, "ground_state": {"method": "r²SCAN", "program": "dft", "energy_above_hull_meV_per_atom": 0, "magnetic_order": "antiferromagnetic"}, "notes_on_the_results": {"notes": ["The forces are those of the antiferromagnetic state that was calculated, at 0 K. Its spins then have less symmetry than the crystal, so the fit averages the force constants over their domains, and misses the harmonic forces by 0.2%. Heat that the spins carry is left out, and so is their scattering of phonons. That scattering would lower the lattice's part, above all where the spins are disordered. In our test at 300 K, MnF₂, MnO and MnTe, and NiO and Fe₂O₃ with a U, came out at 0.7 to 1.4 times their measured conductivities, but Cr₂O₃ at 3.4 times.", "The conductivity would be 5% higher without four-phonon scattering, and unchanged in the relaxation-time approximation.", "Our own correction for the longest sound waves, which phono3py's mesh samples poorly, gives 14% of the conductivity.", "The grains' walls are taken to scatter every phonon. The conductivity in grains includes 0.41 W/(m K) of tunnelling, which was calculated again with the walls' scattering added to the modes' widths. The values by axis within one grain include tunnelling.", "Tunnelling isn't calculated again for the mean values without four-phonon scattering and with one isotope of each element, but is held at 0.40 W/(m K).", "By the fitted force constants, the lowest optical mode at Γ is 54 cm⁻¹, moving the atoms mostly along c, with 97% of its kinetic energy on Ba; and the lowest mode of the waves that double the cell, at Z, is 38 cm⁻¹, moving the atoms mostly perpendicular to c, with 36% of its kinetic energy on Ba, 32% on Ca, 20% on Co and 12% on N. Under 40 cm⁻¹ the fit can be off by tens of cm⁻¹, and can hide a weak instability. A mode can be low because its atoms are heavy, so these shares needn't show which atom is held most loosely.", "A separate calculation of its harmonic spectrum, by frozen waves, found no imaginary mode at its own wavevectors.", "The remaining notes are on the crystal's structure and ground state.", "Without a U, the gap in r²SCAN of a compound with moments on an open d shell can be several times too narrow."]}, "run_times": {"this_property": ["Drawing of randomly displaced supercells: 6 s on 4 vCPUs (AMD EPYC).", "r²SCAN single point, 11 runs (spin-polarised): from 5.6 min (440 atoms, 1 k-point) to 21 min (440 atoms, 4 k-points) on 32 vCPUs, summing to 1.8 h.", "r²SCAN single point, 9 runs (1 k-point, spin-polarised): from 3.1 min (264 atoms) to 11 min (440 atoms) on 16 vCPUs, summing to 52 min.", "PBEsol+U single point, 4 runs (88 atoms, spin-polarised): from 44 s (8 k-points) to 2.5 min (36 k-points) on 16 vCPUs, summing to 6.0 min.", "PBEsol+U search for the lowest filling of the orbitals (88 atoms, 2 k-points, spin-polarised, light settings): 80 s on 4 vCPUs (AMD EPYC).", "PBEsol+U relaxation (88 atoms, 3×3×3 k-mesh, spin-polarised, 5 steps): 2.5 min on 16 vCPUs (AMD EPYC).", "PBEsol+U single point with band energies, 2 runs (88 atoms, 36 k-points, spin-polarised): 3.9 min (bands at 17 k-points) and 8.6 min (bands at 53 k-points) on 16 vCPUs (AMD EPYC).", "PBEsol+U DFPT permittivity and Born charges with their ground state (88 atoms, 3×3×3 k-mesh, 4×4×4 k-mesh for the field's response in a reduced basis, spin-polarised): 78 min on 32 vCPUs (Intel Xeon).", "phono3py and FourPhonon, phonon Boltzmann transport with three-phonon scattering and randomly sampled four-phonon processes, after a fit of force constants to given forces (44 atoms, 125 three-phonon q-points): 6.1 min on 16 vCPUs (Intel Xeon).", "Together these used 121 vCPU-hours."]}}